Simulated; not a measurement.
{"formula": "W2Ru3Ga", "space_group": "P4/mmm", "property": "optical response and colour of a metal", "method": {"name": "r²SCAN", "program": "dft", "known_error": "In our tests on 21 metals, its reflectance near 633 nm missed the measured one by 4 percentage points in the median, but by 19 to 28 in copper, TiN and AuAl₂, and in an earlier test by 38 in VN."}, "notes": ["The spectrum is that of independent particles, without local fields or spin–orbit coupling. The free electrons' damping isn't calculated, but taken as 0.1 eV. The transitions between bands are smeared by 0.1 eV, and their lifetimes, which would smooth peaks and dips, are left out.", "A reflectance is a flat surface's at normal incidence, and the colour is that of its mirror reflection in daylight. They and ε are means over polarisations. The film is free-standing and has that mean ε, and the sunlight is AM1.5G. The sphere is far smaller than the wavelength, and a value for a range is a mean over photon energy.", "The lowest plasmon is taken as the first energy at which ε₁ rises through zero with an ε₂ under 2, or under 5 if that zero is sharp."], "structure": {"cell": {"a": 2.89, "c": 10.28}, "sites": [["W", "2g", 0, 0, 0.1772], ["Ru", "1c", 0.5, 0.5, 0], ["Ru", "2h", 0.5, 0.5, 0.344], ["Ga", "1b", 0, 0, 0.5]], "relaxed_in": "r²SCAN", "starting_structure": "a calculated one from the Alexandria database"}, "values": {"unscreened_plasma_energy_of_free_electrons_eV": 6.46, "least_unscreened_plasma_energy_over_polarisations_eV": 4.58, "polarisation_of_plasmon_and_onset": "across c", "lowest_plasmon_eV": null, "interband_onset_eV": null, "reflectance_percent": {"450 nm": 58, "550 nm": 60, "633 nm": 60, "650 nm": 59}, "permittivity_at_633_nm": {"ε1": 8.7, "ε2": 36}, "interband_ε2": {"0.5 eV": 31, "0.75 eV": 27, "1 eV": 24, "1.25 eV": 23, "1.5 eV": 25, "2 eV": 35, "3 eV": 22, "5 eV": 15}, "colour_CIELAB": {"L*": 82, "a*": -1, "b*": 2, "C*": 2}, "sunlight_absorbed_by_an_opaque_piece_percent": 38, "daylight_through_a_10_nm_film_percent": 13, "width_of_hyperbolic_range_eV": 0.0, "absorption_of_a_small_sphere_in_water_um2_per_um3": {"400 to 700 nm": 9.1, "700 to 1350 nm": 4.7}, "mean_interband_ε2_from_800_to_2500_nm": 25}, "ground_state": {"method": "r²SCAN", "program": "dft", "energy_above_hull_meV_per_atom": 74, "magnetic_order": "none"}, "notes_on_the_results": {"notes": ["The free electrons' plasma energy is 6.46 eV (7.2 across c and 4.6 along c). The plasmon is given for light polarised across c, where the crystal conducts best. That polarisation's ε₁ first rises through zero at 1.31 eV, but with an ε₂ of 19 that is too damped to count as a plasmon. That polarisation has no plasmon up to 24 eV.", "Up to 8 eV, the mean ε₂ of the transitions between bands has a local peak of 35 at 2.0 eV. For light polarised across c, the ε₂ of the transitions between bands is already over 1 at 0.3 eV, the lowest energy that is looked at, so no onset is given.", "At 633 nm, depending on the polarisation, it reflects 61% across c and 57% along c, a contrast of 4 points.", "Between 0.5 and 5 eV, a small sphere of it in water absorbs with its most prominent peak at 1.30 eV, where its cross-section for each volume is 6.0 μm² per μm³ and ε is −0.48 + 19i for the polarisation that absorbs most. By 5 eV that cross-section has risen further, to 35. The sphere's plasmon needs ε₁ near −3.5 and a small ε₂.", "From 0.60 eV to 1.30 eV, ε₁ is negative for one polarisation and positive for another, and that is the widest of several such stretches. But to count as hyperbolic it has to be larger in size than ε₂ in both, and no such range is 0.05 eV wide. Within that stretch it comes nearest at 0.96 eV, where ε is −30 + 19i across c and 8.5 + 49i along c."]}, "run_times": {"this_property": ["r²SCAN single point with independent-particle optics (6 atoms, 726 k-points, 363-point k-mesh for the optics, 100 bands, k·p interpolation between the k-points): 54 s on 4 vCPUs (AMD EPYC)."]}}